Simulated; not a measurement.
{"formula": "Sr3TaAs3O", "space_group": "Pnma", "property": "band gap under pressure", "method": {"name": "r²SCAN+rVV10, from cells of slightly less and more volume with the shape and atoms relaxed, at 0 K", "program": "dft", "known_error": "In our tests of r²SCAN on nine mostly stiff crystals without moments, the gap's dE/d ln V was on average 1.0 eV from the measured one and its dE/dP 7 meV per GPa, though a soft crystal's error per GPa can be many times that."}, "notes": ["The slopes leave out spin–orbit coupling, which can change them.", "The remaining notes are on the crystal's structure and ground state.", "The gap in r²SCAN+rVV10 is typically 20 to 30% too narrow, by our tests."], "caution": "Some of these results are doubtful; see the notes after them.", "values": {"gap_slope_with_pressure_meV_per_GPa": -16.6, "gap_slope_with_log_volume_eV": 0.82, "least_direct_gap_slope_with_log_volume_eV": 0.93, "hydrostatic_bulk_modulus_GPa": 49.1}, "structure": {"cell": {"a": 6.392, "b": 10.68, "c": 12.94}, "sites": [["Sr", "4c", 0.2321, 0.25, 0.1287], ["Sr", "8d", 0.2471, 0.5436, 0.3717], ["Ta", "4c", 0.1584, 0.25, 0.5488], ["As", "4c", 0.2366, 0.25, 0.3642], ["As", "8d", 0.2378, 0.5481, 0.1238], ["O", "4c", 0.3657, 0.25, 0.9456]], "relaxed_in": "r²SCAN+rVV10", "starting_structure": "a measured one from the Crystallography Open Database"}, "ground_state": {"method": "r²SCAN+rVV10", "program": "dft", "energy_above_hull_meV_per_atom": 0, "band_gap_eV": 1.55, "band_gap_with_spin_orbit_eV": 1.52, "magnetic_order": "none"}, "notes_on_the_results": {"notes": ["With 2% less and more volume (steps of 0.02 in ln V), and the shape and atoms relaxed, the pressure changes by +1.02 and −0.94 GPa, which is a bulk modulus of 49.1 GPa. Each 1% of volume changes a by 0.35%, b by 0.24% and c by 0.40%.", "The r²SCAN+rVV10 gap changes by −17 meV when squeezed and by +16 meV when stretched, so dE/d ln V is 0.82 eV and dE/dP is −16.6 meV per GPa.", "The least direct gap changes by −19 meV when squeezed and by +18 meV when stretched, so its dE/d ln V is 0.93 eV and its dE/dP is −18.9 meV per GPa.", "A slope of under 1 eV in the volume is within the method's error, so even its sign is unsure."]}, "run_times": {"this_property": ["r²SCAN+rVV10 relaxation in a fixed cell, 6 runs (32 atoms, 54 k-points): from 38 s (3 steps) to 75 s (5 steps) on 16 vCPUs (AMD EPYC), summing to 5.8 min.", "r²SCAN+rVV10 single point with band energies, 3 runs (32 atoms, 12 k-points, bands at 23 k-points): 26 to 27 s each on 16 vCPUs (AMD EPYC), summing to 80 s.", "Together these used 1.9 vCPU-hours."]}}